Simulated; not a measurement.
{"material": "P6₃/mmc ZrNi₃(10-10) on P6₃/mmc Zr(10-10)", "family": "joints between two conductors", "design": {"substrate": "Zr", "film": "ZrNi3", "fit": 1}, "method": "One abrupt interface between two stoichiometric slabs in vacuum, at 0 K, with the film strained to the substrate. Indices are on the axes of each space group's standard setting. Each crystal was relaxed beforehand in r²SCAN+rVV10 in VASP. The learned potential PET-MAD ranked its faces and endings, and with D3 chose the arrangement, and but for magnetic metals and some other magnets set the film's thinning and inner displacements and each slab's far face, which DFT holds as they are. r²SCAN+rVV10 in our DFT code (PAW, 480 eV, dipole correction) relaxed up to 6 Å on each side of the interface, and the same atoms of each slab alone, for up to three pairs of endings. The values are those of the pair with the highest work of separation less the cost of its two cuts, which is the potential's less what the bare slabs gain in DFT.", "check_against_measurements": {"summary": "The works were compared with published values for 30 pairs. The 6 pairs of solid elements, whose values rest on estimated surface energies, were 0.27 J/m² off (root mean square), but the 24 of a metal on a carbide, nitride or boride, mostly measured as liquid drops and then raised by 28% (the median by which the solid metals' calculated surface energies exceed their liquids' measured surface tensions), were 1.3 J/m² too high on average, and their differences hardly beat predicting none (1.15 against 1.26 J/m²). The work functions of 41 faces, nearly all of elements, were 0.31 eV off, and 0.11 eV too low on average. Works between other compounds, and the distance, are unchecked. About a fifth of the library was added after this comparison: most of its magnets, ordered alloys and semimetals, every crystal of over 24 atoms, and those with Pr, Nd or a noble gas.", "properties": {"work of separation": {"bar": "missed, with an error in a change of 1.18 J/m², against a bar of 0.45 and 1.44 for predicting no change", "least_change_taken_as_resolved": "1.45 J/m²"}, "contact potential": {"bar": "missed, with an error in a change of 0.41 eV, against a bar of 0.30 and 0.82 for predicting no change", "least_change_taken_as_resolved": "0.45 eV"}}}, "warnings": ["Nothing tests how far the two crystals would react in time, or whether this interface could be grown. Other faces, endings or oxygen contents can give very different values."], "substrate": {"formula": "Zr", "space_group": "P6_3/mmc", "lattice_lengths_A": [3.236, 3.236, 5.14], "face": "(10-10)", "cells_in_the_ending": 1, "outer_planes_before_relaxing": "Zr, Zr at 0.9 Å, Zr at 2.8 Å", "bare_work_function_eV": 3.86}, "film": {"formula": "ZrNi3", "space_group": "P6_3/mmc", "lattice_lengths_A": [5.248, 5.248, 4.263], "face": "(10-10)", "cells_in_the_ending": 1, "outer_planes_before_relaxing": "Ni₂, ZrNi at 0.8 Å, ZrNi at 2.4 Å", "on_the_relaxed_bare_face": "each element's outermost atom lies at a depth of 0.0 Å for Ni and 0.8 Å for Zr", "note": "The lattice lengths are the unstrained crystal's, and the bare levels the strained film's.", "bare_work_function_eV": 4.92}, "fit": "3 cells of ZrNi₃(10-10) on 4 of Zr(10-10), with [1-210] along [0001], in 66.5 Å² and 112 atoms; the film is strained by +1.2% and −2.1% in the plane and +0.4% along its normal", "values": {"work_of_separation_J_per_m2": 4.38, "shortest_distance_across_A": 2.45, "contact_potential_eV": 1.06}, "standard_errors": {}, "definitions": {"work_of_separation_J_per_m2": "The energy to part the interface into two relaxed slabs, with the film still strained.", "shortest_distance_across_A": "The shortest distance between an atom of the substrate and one of the film.", "contact_potential_eV": "The film's work function less the substrate's, on the bare faces that join."}, "search": ["the learned potential PET-MAD, with D3's dispersion, relaxed 32 placings of 2 pairs of endings, and has a work of separation of 4.74 J/m² for this one", "Zr ends, before relaxing and in one cell of its face, in Zr, Zr at 0.9 Å, Zr at 2.8 Å", "ZrNi₃ ends, before relaxing and in one cell of its face, in Ni₂, ZrNi at 0.8 Å, ZrNi at 2.4 Å"], "other_endings": ["in the same DFT with ZrNi₃ ending in ZrNi, Ni₂ at 0.8 Å, Ni₂ at 2.2 Å, ZrNi at 3.0 Å, which ranks 0.44 J/m² behind: contact potential +0.08 eV and work of separation 3.90 J/m², with a bare work function of 3.93 eV for ZrNi₃ and Ni–Zr nearest across (its joined cell's furthest atom, of Ni, moved 0.40 Å)"], "bonding": "shortest distance across 2.45 Å (Ni–Zr, the film's atom first); contacts within 1.17 times their covalent radii and 0.7 Å of both atoms' shortest: Ni–Zr 27.1 per nm² at 2.45–2.93 Å, Zr–Zr 4.5 per nm² at 3.24–3.47 Å", "structure": {"cell_A": [[0.0, 5.14, 0.0], [-12.945, 0.0, 0.0], [0.0, 0.0, 40.32]], "symbols": "Zr Zr Zr Zr Zr Zr Zr Zr Zr Zr Zr Zr Zr Zr Zr Zr Zr Zr Zr Zr Zr Zr Zr Zr Zr Zr Zr Zr Zr Zr Zr Zr Zr Zr Zr Zr Zr Zr Zr Zr Ni Ni Ni Zr Zr Ni Ni Ni Ni Ni Ni Zr Zr Ni Ni Ni Ni Ni Ni Zr Zr Ni Ni Ni Ni Ni Ni Zr Zr Ni Ni Ni Ni Ni Ni Zr Zr Ni Ni Ni Ni Ni Ni Zr Zr Ni Ni Ni Ni Ni Ni Zr Zr Ni Ni Ni Ni Ni Ni Zr Zr Ni Ni Ni Ni Ni Ni Zr Zr Ni Ni Ni", "substrate_atoms": 40, "positions_from_the_learned_potential_A": [[-6.49, 3.86, 7.28], [-8.1, 1.29, 8.17], [-8.1, 3.86, 9.97], [-9.72, 1.29, 10.87], [-6.47, 3.86, 12.73], [-8.09, 1.28, 13.67], [-8.09, 3.85, 15.6], [-9.78, 1.28, 16.39], [-6.44, 3.85, 18.41], [-7.99, 1.28, 18.84], [-3.25, 3.86, 7.28], [-4.87, 1.29, 8.17], [-4.86, 3.86, 9.97], [-6.48, 1.29, 10.87], [-3.24, 3.86, 12.73], [-4.85, 1.28, 13.67], [-4.83, 3.85, 15.6], [-6.47, 1.28, 16.29], [-3.2, 3.85, 18.38], [-4.91, 1.28, 18.83], [-0.02, 3.86, 7.28], [-1.63, 1.29, 8.17], [-1.63, 3.86, 9.97], [-3.24, 1.29, 10.87], [-0.0, 3.86, 12.73], [-1.62, 1.28, 13.67], [-1.58, 3.85, 15.57], [-3.16, 1.28, 16.38], [-12.91, 3.85, 18.52], [-1.71, 1.28, 19.3], [-9.73, 3.86, 7.28], [-11.34, 1.29, 8.17], [-11.33, 3.86, 9.97], [-0.01, 1.29, 10.87], [-9.71, 3.86, 12.73], [-11.33, 1.28, 13.67], [-11.34, 3.85, 15.57], [-12.94, 1.28, 16.51], [-9.68, 3.85, 18.38], [-11.19, 1.28, 19.31], [-6.45, 5.07, 33.04], [-6.45, 2.63, 33.04], [-8.61, 3.85, 32.41], [-8.61, 1.28, 32.32], [-6.45, 3.85, 30.84], [-6.45, 1.28, 30.69], [-8.61, 0.08, 30.0], [-8.61, 2.48, 30.0], [-6.45, 2.49, 28.58], [-6.45, 0.07, 28.58], [-8.61, 1.28, 27.87], [-8.61, 3.85, 27.76], [-6.45, 1.28, 26.26], [-6.45, 3.85, 26.15], [-8.61, 2.64, 25.42], [-8.61, 5.07, 25.42], [-6.45, 5.03, 24.03], [-6.45, 2.67, 24.03], [-8.6, 3.85, 23.29], [-8.49, 1.28, 23.13], [-6.45, 3.85, 21.66], [-6.45, 1.28, 21.05], [-8.73, 5.1, 20.79], [-8.73, 2.61, 20.79], [-10.77, 5.07, 33.04], [-10.77, 2.63, 33.04], [-12.93, 3.85, 32.41], [-12.93, 1.28, 32.32], [-10.77, 3.85, 30.84], [-10.77, 1.28, 30.69], [-12.93, 0.08, 30.0], [-12.93, 2.48, 30.0], [-10.77, 2.49, 28.58], [-10.77, 0.07, 28.58], [-12.93, 1.28, 27.87], [-12.93, 3.85, 27.76], [-10.77, 1.28, 26.26], [-10.77, 3.85, 26.15], [-12.93, 2.64, 25.46], [-12.93, 5.06, 25.46], [-10.73, 5.06, 24.02], [-10.73, 2.64, 24.02], [-12.93, 3.85, 23.35], [-12.93, 1.28, 23.26], [-10.82, 3.85, 21.66], [-10.72, 1.28, 21.82], [-12.93, 0.04, 20.91], [-12.93, 2.53, 20.91], [-2.14, 5.07, 33.04], [-2.14, 2.63, 33.04], [-4.3, 3.85, 32.41], [-4.3, 1.28, 32.32], [-2.14, 3.85, 30.84], [-2.14, 1.28, 30.69], [-4.3, 0.08, 30.0], [-4.3, 2.48, 30.0], [-2.14, 2.49, 28.58], [-2.14, 0.07, 28.58], [-4.3, 1.28, 27.87], [-4.3, 3.85, 27.76], [-2.14, 1.28, 26.26], [-2.14, 3.85, 26.15], [-4.3, 2.64, 25.42], [-4.3, 5.07, 25.42], [-2.17, 5.06, 24.02], [-2.17, 2.64, 24.02], [-4.31, 3.85, 23.29], [-4.41, 1.28, 23.12], [-2.09, 3.85, 21.66], [-2.19, 1.28, 21.81], [-4.17, 5.1, 20.79], [-4.17, 2.61, 20.79]], "relaxed_positions_A": [[-6.49, 3.86, 7.28], [-8.1, 1.29, 8.17], [-8.1, 3.86, 9.97], [-9.72, 1.29, 10.87], [-6.47, 3.86, 12.73], [-8.09, 1.28, 13.67], [-8.09, 3.85, 15.6], [-9.77, 1.28, 16.37], [-6.45, 3.85, 18.49], [-8.02, 1.28, 18.89], [-3.25, 3.86, 7.28], [-4.87, 1.29, 8.17], [-4.86, 3.86, 9.97], [-6.48, 1.29, 10.87], [-3.24, 3.86, 12.73], [-4.85, 1.28, 13.67], [-4.85, 3.85, 15.6], [-6.47, 1.28, 16.33], [-3.21, 3.85, 18.37], [-4.91, 1.28, 18.89], [-0.02, 3.86, 7.28], [-1.63, 1.29, 8.17], [-1.63, 3.86, 9.97], [-3.24, 1.29, 10.87], [0.0, 3.86, 12.73], [-1.62, 1.28, 13.67], [-1.6, 3.86, 15.55], [-3.18, 1.28, 16.37], [-12.93, 3.85, 18.53], [-1.7, 1.28, 19.32], [-9.73, 3.86, 7.28], [-11.34, 1.29, 8.17], [-11.33, 3.86, 9.97], [-0.01, 1.29, 10.87], [-9.71, 3.86, 12.73], [-11.33, 1.28, 13.67], [-11.35, 3.86, 15.55], [-12.95, 1.28, 16.49], [-9.71, 3.85, 18.37], [-11.22, 1.28, 19.32], [-6.45, 5.07, 33.07], [-6.46, 2.63, 33.07], [-8.61, 3.85, 32.44], [-8.61, 1.28, 32.35], [-6.46, 3.85, 30.87], [-6.46, 1.28, 30.72], [-8.61, 0.08, 30.02], [-8.61, 2.48, 30.02], [-6.46, 2.49, 28.61], [-6.45, 0.07, 28.61], [-8.61, 1.28, 27.9], [-8.61, 3.85, 27.79], [-6.45, 1.28, 26.29], [-6.46, 3.85, 26.18], [-8.61, 2.64, 25.45], [-8.61, 5.06, 25.45], [-6.46, 5.04, 24.06], [-6.46, 2.66, 24.06], [-8.61, 3.85, 23.33], [-8.53, 1.28, 23.16], [-6.45, 3.85, 21.72], [-6.46, 1.28, 21.15], [-8.71, 5.1, 20.82], [-8.71, 2.61, 20.82], [-10.77, 5.07, 33.07], [-10.77, 2.63, 33.07], [-12.93, 3.85, 32.44], [-12.93, 1.28, 32.35], [-10.77, 3.85, 30.87], [-10.77, 1.28, 30.72], [-12.93, 0.08, 30.02], [-12.93, 2.48, 30.02], [-10.77, 2.49, 28.61], [-10.77, 0.07, 28.61], [-12.93, 1.28, 27.9], [-12.93, 3.85, 27.79], [-10.77, 1.28, 26.29], [-10.77, 3.85, 26.18], [-12.93, 2.65, 25.49], [-12.93, 5.05, 25.49], [-10.74, 5.06, 24.05], [-10.74, 2.65, 24.05], [-12.93, 3.85, 23.37], [-12.93, 1.28, 23.31], [-10.81, 3.85, 21.66], [-10.74, 1.28, 21.82], [-12.93, 0.04, 20.97], [-12.93, 2.52, 20.97], [-2.14, 5.07, 33.07], [-2.14, 2.63, 33.07], [-4.3, 3.85, 32.44], [-4.3, 1.28, 32.35], [-2.14, 3.85, 30.87], [-2.14, 1.28, 30.72], [-4.3, 0.08, 30.02], [-4.3, 2.48, 30.02], [-2.14, 2.49, 28.61], [-2.14, 0.07, 28.61], [-4.3, 1.28, 27.9], [-4.3, 3.85, 27.79], [-2.14, 1.28, 26.29], [-2.14, 3.85, 26.18], [-4.3, 2.64, 25.45], [-4.3, 5.06, 25.45], [-2.17, 5.06, 24.05], [-2.17, 2.65, 24.05], [-4.3, 3.85, 23.33], [-4.39, 1.28, 23.16], [-2.1, 3.85, 21.66], [-2.17, 1.28, 21.83], [-4.2, 5.1, 20.82], [-4.2, 2.61, 20.82]], "largest_force_eV_per_A": 0.014}, "run_times": ["structure search with the learned potential PET-MAD and D3 (112 atoms): 157 s on 16 vCPUs (Intel Xeon).", "r²SCAN+rVV10 relaxation of a slab in our DFT code, 5 runs (40 to 112 atoms): 163 to 561 s each on 16 vCPUs (Intel Xeon).", "r²SCAN+rVV10 single point of a slab in our DFT code, 5 runs (40 to 112 atoms): 78 to 631 s each on 16 vCPUs (Intel Xeon)."]}